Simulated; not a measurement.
{"formula": "CaPdP2O7", "space_group": "Imma", "property": "point defect", "of": {"defect": "La on Ca's site"}, "method": {"name": "r²SCAN supercell at one k-point, searched from several starting structures in PBEsol, corrected for its size, and set against HSE06's band edges", "program": "VASP 6.6.1, with our DFT code for the band edges and the permittivity, and pydefect 0.10.1 for the correction"}, "notes": ["Charges from +1 to −1 were calculated, in a supercell of 110 atoms whose images lie 11.5 Å apart. There, at one mean-value k-point, away from Γ, VASP relaxed ten defect structures with PBEsol, and then, with r²SCAN, the best at each charge that the defect held. A relaxation stops, often at its first step in the second functional, once it is predicted to gain under 4 meV more in the first or 8 meV in the second, and that gain is counted. One that runs out of steps may have up to 50 meV left. The size correction (after Kumagai and Oba) uses a static permittivity of 6.6 to 15.7 by axis.", "Only the nearest neighbours are listed, so longer bonds may be left out."], "caution": "Some of these results are doubtful; see the notes after them.", "values": {"host_band_gap_eV": 2.37, "stable_charges": [1, 0], "further_charges_may_be_stable": true, "transition_levels": [{"charges": "+1/0", "above_valence_band_eV": null, "below_conduction_band_eV": null}], "formation_energy_with_fermi_level_at_valence_band_top_eV": {"+1": -0.2, "0": null}, "formation_energy_with_fermi_level_in_mid_gap_eV": 0.98, "growth_for_these_energies": {"favours_the_defect": "most", "chemical_potentials_from_elements_at_0_K_eV": {"La": -10.19, "Ca": -7.78}, "in_equilibrium_with": ["elemental Pd", "solid PdO from the Materials Project", "solid LaPO₄ from the Materials Project", "solid LaP₃O₉ from the Materials Project"]}}, "structure": {"cell": {"a": 5.873, "b": 12.963, "c": 7.26}, "sites": [["Ca", "4a", 0, 0, 0], ["Pd", "4c", 0.25, 0.25, 0.25], ["P", "8h", 0, 0.1398, 0.5616], ["O", "4e", 0, 0.25, 0.6632], ["O", "8h", 0, 0.0574, 0.7031], ["O", "16j", 0.2192, 0.1374, 0.4434]], "relaxed_in": "r²SCAN", "starting_structure": "a calculated one from the Materials Cloud three-dimensional crystals database, as copied in the data set Massive Atomic Diversity"}, "ground_state": {"method": "r²SCAN", "program": "our DFT code", "energy_above_hull_meV_per_atom": 0, "magnetic_order": "none"}, "notes_on_the_results": {"notes": ["Aligned by the mean electrostatic potential, HSE06's valence-band top lies 0.99 eV below r²SCAN's, and its conduction-band bottom 0.66 eV above r²SCAN's, whose gap is 0.72 eV with the supercell's settings. Unless it is said below, a deep level stays put while those edges move, so its depth changes by that edge's shift.", "The level (+1/0) isn't settled: at a charge of 0, not every starting structure settled in the search for a distortion that traps its electron. It isn't known whether the defect can turn negative.", "At a charge of +1, it has 6 O at 2.33 to 2.51 Å, where Ca had 6 O at 2.28 to 2.46 Å.", "Where La has a partly filled d or f shell, its levels are less sure, since r²SCAN misplaces such a shell. At a charge of −1 the extra electrons spread widely from each of the search's usual starting structures that settled in PBEsol, whose conduction band lies too low. So four distorted starting structures were relaxed again at a k-point where that band lies 0.10 eV higher. None gave a settled structure with those electrons localised in the gap. A DX centre isn't ruled out.", "These further numbers aren't settled. At a charge of 0 the search for a trapped electron found one that is bound by 0.65 eV, but its level reached the gap's other edge, where this method can't follow it. The distortion that traps the electron costs 0.86 eV, so that its light would peak at 0.86 eV. With a calculated band mass of 3.3 free-electron masses, a hydrogen-like model would bind the electron at a charge of 0 by roughly 0.55 eV, though it doesn't hold for so tight an orbit.", "These numbers aren't settled, and are only for information. With the Fermi level at the valence-band top, the formation energy came out at 1.92 eV or less at a charge of 0. A bound isn't a run's energy, but that of the next charge with a weakly bound carrier added.", "O₂ is taken as no richer than at 1000 K and 1 bar, and all else is at 0 K. With the Fermi level less than 0.20 eV above the valence-band top its energy is below zero, so it would form until it had pushed the Fermi level back.", "The remaining notes are on the crystal's structure and ground state.", "In our tests on compounds of Rh, Ir, Pd, Pt or Au with oxygen or a halogen, so narrow a gap in r²SCAN was typically 45 to 65% narrower than HSE06's, which may itself be too wide."], "on_the_method": {"known_error": "Twenty donors' levels were 0.15 eV from measured ones on average, but the seven deeper than 0.1 eV were 0.4 off and the worst 1.4; formation energies were 0.5 eV off for Schottky and Frenkel pairs, nearly all in halides, and a like calculation of neutral oxygen vacancies was 0.8 eV off."}}, "run_times": {"this_property": ["Our DFT code, r²SCAN single point (22 atoms, 32 k-points): 9 s on 4 vCPUs (AMD EPYC).", "Our DFT code, HSE06 single point with band energies (22 atoms, 75 k-points, bands at 2 k-points): 2.6 min on 16 vCPUs (AMD EPYC).", "Our DFT code, r²SCAN single point with band energies (22 atoms, 75 k-points, bands at 4 k-points): 14 s on 4 vCPUs (AMD EPYC).", "Our DFT code, r²SCAN DFPT Γ-point phonons, permittivity and Born charges with their ground state (22 atoms, 135 k-points, further k-points of its own for the field's response): 3.1 min on 16 vCPUs (AMD EPYC).", "pydefect, finite-size charge corrections, 12 runs: 2 to 3 s each on 4 vCPUs, summing to 34 s.", "Its runs, timed or not, include those on the perfect crystal, and any on an element, but not those behind its hull of competing phases."]}}